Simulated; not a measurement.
{"molecule": "PtS", "what": "The cross section and rate for the ionisation of platinum monosulfide by electrons, with its polarisability, in the gas", "formula": "PtS", "about": "Each species is calculated as one molecule in vacuum, in its lowest form found. Molecules are chosen to fill series, and some have never been made.", "series": ["The ions of MS, in the gas"], "method": {"structure": "The lowest form found of the neutral, a triplet, from starts that the learned potential OrbMol-v2 proposed. It was relaxed in ωB97X-D3(BJ), in PySCF.", "cross_section": "The binary-encounter-Bethe (BEB) model of Kim and Rudd (Phys. Rev. A 50, 3954), a formula with no fitted constant, on the binding and kinetic energies of Hartree–Fock orbitals from PySCF 2.15.1. Those are in def2-TZVP. The level with the largest share (94%) of the orbital that ωB97X-D3(BJ)'s ion lacks is moved to ωB97M-V's vertical ionisation energy, as is any that lies above that, and the others keep Hartree–Fock's energies, which are often too deep. The rates depend strongly on those levels, so they're rougher than the peak. It's the total over all the ions that a collision gives, but leaves out excitation followed by autoionisation. Orbitals of like energies are listed together. Atoms beyond Ne have that basis uncontracted, and SBKJC core potentials, after Huo and Kim (Chem. Phys. Lett. 319, 576). Ionisation from those cores is left out.", "on_G₀W₀'s_levels": "The same sum, on ωB97X-D3(BJ)'s orbitals in that basis, with their binding energies from PySCF's G₀W₀ (density-fitted, by analytic continuation), and with no level moved. Each estimates a band of the photoelectron spectrum, without spin–orbit coupling, though beyond about 20 eV a real band often breaks up into satellites. Levels that DFT puts deeper than 40 eV only keep DFT's energies, and are marked so. A level's make-up is Löwdin's, in the free atoms' orbitals. Each spin has levels of its own, which only roughly stand for the ion's multiplets.", "dipole_and_polarisability": "ωB97M-V without its VV10 term, in PySCF, with all electrons in x2c-TZVPPall and diffuse functions. The polarisability is the electronic part alone, from the dipole in small static fields."}, "checks_against_measurements": ["On 1 measured peak cross section of a transition metal's compound, BEB on Hartree–Fock's levels is off by 0.30 Å² (2.0%), but that is too few to judge. BEB on G₀W₀'s levels is off by 9.7%.", "The rates, and the cross sections away from the peak, aren't checked.", "On 23 measured first photoelectron bands of transition metals' compounds (mostly closed shells), G₀W₀ is off by a mean of 0.25 eV (2.6%) and at most 0.7 eV, which passes the limit of 5% that was set beforehand. Their deeper levels aren't checked.", "On 16 measured polarisabilities (of hydrides, halides, three metallocenes and OsO4), ωB97M-V is off by a mean of 0.31 Å³ (3.6%), which passes the limit of 6% that was set beforehand, as do its trends. It had no case like this one, so this counts as unchecked."], "vertical_ionisation_energy_eV": {"ωB97M-V": 9.04, "PBE0-D3(BJ)": 9.21, "r²SCAN-D4": 9.45, "B2GP-PLYP-D3(BJ)": 9.4, "CCSD(T)": 9.33}, "Hartree–Fock_orbitals_[binding_eV,kinetic_eV,electrons]": [[9.2, 31.9, 1, "moved to the ionisation energy"], [9.3, 32.2, 1], [10.2, 33.1, 1], [10.3, 27.9, 1], [10.5, 41.1, 1], [11.1, 62.0, 2], [11.5, 50.5, 1], [11.9, 63.5, 2], [13.5, 40.3, 1], [14.5, 43.2, 2], [14.7, 50.8, 1], [23.1, 17.3, 1], [26.2, 15.0, 1], [69.7, 63.7, 3], [71.3, 63.6, 2], [72.7, 63.4, 1], [120.6, 48.9, 2]], "BEB_cross_section_Å²": {"10 eV": 0.131, "12 eV": 0.857, "15 eV": 2.37, "20 eV": 4.7, "30 eV": 7.5, "50 eV": 9.52, "70 eV": 9.81, "100 eV": 9.43, "200 eV": 7.44, "500 eV": 4.38, "1000 eV": 2.66}, "its_peak": {"eV": 67, "Å²": 9.81}, "BEB_rate_coefficient_for_Maxwellian_electrons_m³_per_s": {"kT = 2 eV": {"value": 4.2e-16, "with_the_methods'_highest_and_lowest_ionisation_energies": [3.9e-16, 4.2e-16]}, "kT = 3 eV": {"value": 3.1e-15, "with_the_methods'_highest_and_lowest_ionisation_energies": [2.9e-15, 3.1e-15]}, "kT = 5 eV": {"value": 1.7e-14, "with_the_methods'_highest_and_lowest_ionisation_energies": [1.7e-14, 1.7e-14]}, "kT = 10 eV": {"value": 7.9e-14, "with_the_methods'_highest_and_lowest_ionisation_energies": [7.8e-14, 7.9e-14]}}, "on_G₀W₀'s_levels": {"G₀W₀_levels_[binding_eV,kinetic_eV,electrons,make-up]": [[9.0, 33.3, 1, "37% Pt 6s, 36% Pt 5d"], [9.2, 34.3, 1, "37% Pt 5d, 37% Pt 6s"], [9.3, 41.4, 2, "59% S 3p, 40% Pt 5d"], [9.3, 61.6, 2, "100% Pt 5d"], [9.8, 62.2, 2, "100% Pt 5d"], [11.0, 40.5, 2, "62% Pt 5d, 37% S 3p"], [12.6, 41.1, 2, "59% Pt 5d, 40% S 3p"], [12.7, 38.4, 1, "47% S 3p, 41% Pt 5d"], [13.4, 39.7, 1, "47% S 3p, 44% Pt 5d"], [21.0, 16.3, 1, "82% S 3s"], [22.3, 15.2, 1, "86% S 3s"], [62.8, 64.4, 5, "100% Pt 5p", "DFT's"], [64.4, 63.9, 1, "99% Pt 5p", "DFT's"], [108.9, 50.2, 2, "99% Pt 5s", "DFT's"]], "BEB_cross_section_Å²": {"10 eV": 0.313, "12 eV": 1.39, "15 eV": 3.29, "20 eV": 5.87, "30 eV": 8.97, "50 eV": 11.1, "70 eV": 11.3, "100 eV": 10.8, "200 eV": 8.45, "500 eV": 4.93, "1000 eV": 2.98}, "its_peak": {"eV": 66, "Å²": 11.3}, "BEB_rate_coefficient_for_Maxwellian_electrons_m³_per_s": {"kT = 2 eV": 6.4e-16, "kT = 3 eV": 4.3e-15, "kT = 5 eV": 2.3e-14, "kT = 10 eV": 9.7e-14}, "agreement": "Its first level, at 8.98 eV, is 1% below ωB97M-V's vertical ionisation energy without its spin–orbit shift. Its peak is 15% above that on Hartree–Fock's levels, and its rate at kT = 3 eV is 40% above theirs."}, "in_ωB97M-V": {"dipole_moment_D": 2.11, "mean_polarisability_Å³": 8.74}, "atoms_in_ωB97X-D3(BJ)_Å": "Pt 0.000 0.000 0.000; S 0.198 0.514 1.966", "run_times": ["ωB97X-D3(BJ) relaxations of a neutral species, with its vibrations, and its single points in four functionals and with spin–orbit coupling, and its ions at that structure, its Hartree–Fock orbitals and its dipole in small fields, in PySCF (2 atoms): 345 s on 4 vCPUs (Intel Xeon).", "ωB97X-D3(BJ) single points of a neutral and its cation, with the neutral's Hartree–Fock orbitals and G0W0 levels, in PySCF (2 atoms): 28 s on 4 vCPUs (AMD EPYC)."]}